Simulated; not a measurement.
{"formula": "MoCrAs3", "space_group": "C2/m", "property": "Bader charges", "method": {"name": "r²SCAN, with Bader's analysis of the density", "program": "our DFT code", "known_error": "In our tests on over 100 crystals, our DFT code's and VASP's mean charges of an element differed by 0.01 e in the median, and by about 0.3 e at most, in perchlorates, where our DFT code's match a calculation with all the electrons."}, "notes": ["Sites are numbered by element in the order of the structure's list, and are given only where an element's atoms differ by 0.05 e or more.", "A Bader charge is not an oxidation state: in a salt it's usually smaller, and in an alloy it also counts how the atoms share the space.", "Our own script averages the atoms' charges, and gives any maximum of the density on a bond between two like atoms of a non-metal or metalloid to those atoms.", "Electrons between the atoms, as in an electride, count as an atom's unless the density has a maximum there.", "The remaining notes are on the crystal's structure and ground state.", "r²SCAN puts the magnetic metals Cr, Fe and Co too low in energy beside many of their compounds, so one that has been made can seem unstable, most of all where that element is among its competing phases.", "r²SCAN can give a metal moments that are too large, or that the real one lacks, and can choose the wrong order."], "caution": "The crystal's structure or ground state is in some doubt; see the notes after the results.", "values": {"mean_charges_e": {"Mo": 0.71, "Cr": 0.9, "As": -0.54}, "charges_of_unlike_sites_e": {"As1": -0.63, "As2": -0.5, "As3": -0.49}, "mean_basin_volumes_Å3": {"Mo": 14.7, "Cr": 10.7, "As": 20.0}}, "structure": {"cell": {"a": 13.286, "b": 3.269, "c": 9.752, "beta": 126.29}, "sites": [["Mo", "4i", 0.1463, 0, 0.3661], ["Cr", "4i", 0.2491, 0, 0.1396], ["As", "4i", 0.0968, 0, 0.8253], ["As", "4i", 0.3762, 0, 0.4572], ["As", "4i", 0.3944, 0, 0.8683]], "relaxed_in": "r²SCAN", "starting_structure": "a calculated one, made by putting other elements into a structure from the Materials Project or the Crystallography Open Database and relaxing it with the learned potential PET-OMat"}, "ground_state": {"method": "r²SCAN", "program": "our DFT code", "energy_above_hull_meV_per_atom": 88, "magnetic_order": "antiferromagnetic"}, "notes_on_the_results": {"notes": ["The remaining notes are on the crystal's structure and ground state.", "In its magnetic order, a distortion shifts atoms by up to 0.03 Å, which is averaged out in the structure that is given."]}, "run_times": {"this_property": ["Our DFT code, r²SCAN single point with Bader charges (20 atoms, 324 k-points, spin-polarised): 82 s on 16 vCPUs (AMD EPYC)."]}}